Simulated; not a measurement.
{"formula": "Pd5In", "space_group": "C2/m", "property": "electric field gradients and quadrupole couplings", "method": {"name": "r²SCAN", "program": "our DFT code", "known_error": "In our tests on 74 crystals, 83 quadrupole couplings of various elements lay typically 10% from the measured ones, and within 25% four times in five, though small ones can be far off."}, "notes": ["The gradients are for atoms at rest. Vzz is the tensor's principal value of largest size. A coupling is the size of eQVzz/h, for the isotope's tabulated quadrupole moment Q (Stone, IAEA, INDC(NDS)-0833, 2021). A site's number counts its element's sites in the structure's order.", "Spin–orbit coupling is left out, which can move the gradients at and beside In. In our tests it moved some heavy elements' by next to nothing, and Bi's in Bi₂Se₃ by over half."], "caution": "Some of these results are doubtful; see the notes after them.", "values": {"sites": {"Pd1": {"Vzz_1e21_V_per_m2": 2.56, "asymmetry": 0.3, "isotope": "105Pd", "quadrupole_coupling_size_MHz": 40.9, "highest_NQR_line_MHz": 12.0}, "Pd2": {"Vzz_1e21_V_per_m2": -2.47, "asymmetry": 0.26, "isotope": "105Pd", "quadrupole_coupling_size_MHz": 39.5, "highest_NQR_line_MHz": 11.7}, "Pd3": {"Vzz_1e21_V_per_m2": -0.99, "asymmetry": 0.62, "isotope": "105Pd", "quadrupole_coupling_size_MHz": 15.8, "highest_NQR_line_MHz": 4.45}, "In": {"Vzz_1e21_V_per_m2": 0.92, "asymmetry": 0.46, "Vzz_axis": "at 14° to its shortest bond (to Pd)", "isotope": "115In", "quadrupole_coupling_size_MHz": 17.2, "highest_NQR_line_MHz": 2.82}}}, "structure": {"cell": {"a": 8.862, "b": 3.974, "c": 5.614, "beta": 108.82}, "sites": [["Pd", "2a", 0, 0, 0], ["Pd", "4i", 0.3316, 0, 0.1657], ["Pd", "4i", 0.3345, 0, 0.6701], ["In", "2c", 0, 0, 0.5]], "relaxed_in": "r²SCAN", "starting_structure": "a calculated one from the Alexandria database"}, "ground_state": {"method": "r²SCAN", "program": "our DFT code", "energy_above_hull_meV_per_atom": 4, "magnetic_order": "none"}, "notes_on_the_results": {"notes": ["By Löwdin's projections, In's p orbital along the axis of Vzz holds 0.69 electrons, and the two across it 0.69 each on average. These counts move charge from anions to cations, so they compare only between sites with like neighbours, and to about 0.03 electron. In our tests an imbalance of under 0.2 electron followed the gradient poorly.", "The gradient at Pd1, Pd2 and Pd3 is what is left of large parts that cancel. In our repeats of gradients over 0.3 × 10²¹ V/m² that passed our other checks, our DFT code's and VASP's sizes differed by over a quarter at 3 of 36 sites of Pd and 12 of 55 of Pt.", "At Pd1, Pd2 and Pd3, a coarser mesh of k-points may change the gradient by up to a quarter, or by 0.04 × 10²¹ V/m² where it is small."]}, "run_times": {"this_property": ["Our DFT code, r²SCAN single point with electric field gradients, 2 runs (6 atoms): 17 s (2,160 k-points) and 30 s (4,500 k-points) on 16 vCPUs (AMD EPYC).", "Our DFT code, r²SCAN single point (6 atoms, 972 k-points): 57 s on 4 vCPUs (Intel Xeon).", "Together these used 16 vCPU-minutes."]}}